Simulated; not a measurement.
{"formula": "Sc4Se3S2", "space_group": "C2/m", "property": "surface energy and work function", "of": {"face": "(3 1 -2)", "termination": "Sc4Se3S2, with Sc4Se3S2 at 2.71 Å beneath it as cut"}, "method": {"name": "r²SCAN on a slab", "program": "dft", "known_error": "In our r²SCAN tests, work functions were 0.2 eV too low on average and up to 0.7 (37 faces of 16 crystals), and five elements' mean surface energies within 21% of measurement; compounds' are untested."}, "notes": ["The surface stress is rough: in our test on one face of a metal, it went from 0.8 to 1.9 N/m with the mesh and the thickness.", "The cut breaks 8.4 Sc–Se (2.71 to 2.76 Å) and 2.8 Sc–S (2.57 Å) bonds per nm², for the two new faces together.", "The slab is bare and stoichiometric. A learned potential (PET-OMat) chose its cut and starting positions, from which r²SCAN relaxed it. A reconstruction may have been missed, and no other thickness was tried."], "structure": {"cell": {"a": 12.704, "b": 3.807, "c": 9.387, "beta": 121.43}, "sites": [["Sc", "4i", 0.2068, 0, 0.3174], ["Sc", "4i", 0.4061, 0, 0.1097], ["Se", "2a", 0, 0, 0], ["Se", "4i", 0.196, 0, 0.7941], ["S", "4i", 0.3929, 0, 0.6085]], "relaxed_in": "r²SCAN", "starting_structure": "a calculated one from the Alexandria database", "slab": {"atoms": 36, "thickness_A": 10.9, "surface_cell": {"a": 8.36, "b": 8.54, "gamma": 91.3}}}, "values": {"surface_energy_J_per_m2": 0.51, "work_function_eV": 3.42, "tensile_surface_stress_averaged_over_directions_N_per_m": 1.3, "outer_atoms_move_out_from_slab_middle_A": {"S": {"least": 0.06, "greatest": 0.28}, "Sc": -0.2, "Se": 0.12}}, "ground_state": {"method": "r²SCAN", "program": "dft", "energy_above_hull_meV_per_atom": 37, "magnetic_order": "none"}, "run_times": {"this_property": ["The learned potential PET-OMat, first guess at the structure, which DFT may not use (9 atoms): 10 s on 4 vCPUs (AMD EPYC).", "The learned potential PET-OMat, screening and relaxations of candidate slabs, 4 runs (at most 112 atoms): from 35 s (1 face) to 4.6 min (18 faces) on 16 vCPUs (AMD EPYC), summing to 6.6 min.", "r²SCAN relaxation in a fixed cell, 3 runs (cell with vacuum): from 30 s (18 atoms, 60 k-points, 4 steps) to 56 s (36 atoms, 25 k-points, 5 steps) on 16 vCPUs (AMD EPYC), summing to 2.3 min.", "r²SCAN single point, 6 runs: from 30 s (18 atoms, 135 k-points, cell with vacuum) to 63 s (36 atoms, 49 k-points, cell with vacuum) on 16 vCPUs (AMD EPYC), summing to 4.3 min.", "Together these used 3.5 vCPU-hours.", "These runs were for 3 cuts of its faces together."]}}